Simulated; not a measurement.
{"formula": "MgCdSi2As4", "space_group": "I-4", "property": "point defect", "of": {"defect": "Li on Mg's site"}, "method": {"name": "HSE06 supercell at one k-point, with the atoms held where r²SCAN left them after a search in PBEsol, and corrected for its size", "program": "VASP 6.6.1, with our DFT code for the band gap and the permittivities, and pydefect 0.10.1 for the correction"}, "notes": ["Charges from +1 to −1 were calculated, in a supercell of 48 atoms whose images lie 10.8 Å apart. There, at one mean-value k-point, away from Γ, VASP relaxed eight defect structures with PBEsol, and then, with r²SCAN, the best at each charge that the defect held. A relaxation stops, often at its first step in the second functional, once it is predicted to gain under 4 meV more in the first or 8 meV in the second, and that gain is counted. One that runs out of steps may have up to 50 meV left. The size correction (after Kumagai and Oba) uses a static permittivity of 12.0 to 12.3 by axis.", "Only the nearest neighbours are listed, so longer bonds may be left out.", "The remaining notes are on the crystal's structure and ground state.", "The gap in r²SCAN is typically 20 to 30% too narrow, by our tests."], "caution": "Some of these results are doubtful; see the notes after them.", "structure": {"cell": {"a": 5.913, "c": 10.823}, "sites": [["Mg", "2a", 0, 0, 0], ["Cd", "2c", 0, 0.5, 0.25], ["Si", "2b", 0, 0, 0.5], ["Si", "2d", 0, 0.5, 0.75], ["As", "8g", 0.2114, 0.2535, 0.6229]], "relaxed_in": "r²SCAN", "starting_structure": "a calculated one from the Open Quantum Materials Database"}, "values": {"host_band_gap_eV": 1.88, "stable_charges": [0, -1], "transition_levels": [{"charges": "0/-1", "above_valence_band_eV": null, "below_conduction_band_eV": null}]}, "ground_state": {"method": "r²SCAN", "program": "our DFT code", "energy_above_hull_meV_per_atom": 0, "magnetic_order": "none"}, "notes_on_the_results": {"notes": ["VASP then ran HSE06 on three of the defect's structures and on the perfect cell, with the atoms held. Those are the states that were stable in r²SCAN or might become so, and the hybrid hasn't tested any other charge. The valence-band top is the perfect cell's highest level, moved by r²SCAN's step from its k-point to the true top, and the gap of 1.9 eV is HSE06's by our DFT code.", "A carrier is widely spread in the hybrid. In so small a cell its exchange with itself and the size correction then make its level too deep, so that isn't settled. In our tests such acceptors came out 0.15 to 0.35 eV deeper than measured.", "As the Fermi level rises through the gap, the defect's charge goes from 0 to −1. (0/−1) isn't settled, and came out 0.15 eV above the valence-band top and 1.73 eV below the conduction-band bottom. No positive state was found to be stable in the gap (though the crossing (+1/0) lies only 0.22 eV inside the valence band).", "Counting from the valence-band top, the study from r²SCAN's energies, in the same gap, has (0/−1) shallow, about 0.033 eV from the valence-band top by a hydrogen-like model.", "At a charge of −1, it has 4 As at 2.50 Å, where Mg had 4 As at 2.61 Å. At a charge of 0, with one unpaired electron and 43% of the atoms' spin on three As, it has 4 As at 2.51 to 2.54 Å, where Mg had 4 As at 2.61 Å.", "At a charge of 0 a carrier has a wide orbital, which in so small a cell gains up to 0.12 eV too much by exchange with itself, so it may be bound that much less."], "on_the_method": {"known_error": "Only two deep acceptors' levels were checked, which were 0.06 and 0.13 eV deeper than measured."}}, "run_times": {"this_property": ["Our DFT code, r²SCAN single point (8 atoms, 4×4×4 k-mesh): 8 s on 4 vCPUs (Intel Xeon 6975P-C).", "Our DFT code, HSE06 single point with band energies (8 atoms, 4×4×4 k-mesh, bands at 4 k-points): 51 s on 16 vCPUs (Intel Xeon).", "Our DFT code, r²SCAN single point with band energies (8 atoms, 5×5×5 k-mesh, bands at 4 k-points): 10 s on 4 vCPUs (Intel Xeon Platinum 8259CL).", "Our DFT code, r²SCAN DFPT Γ-point phonons, permittivity and Born charges with their ground state (8 atoms, 75 k-points, 7×7×7 k-mesh for the density and further k-points of its own for the field's response): 2.8 min on 4 vCPUs (Intel Xeon 6975P-C).", "pydefect, finite-size charge corrections, 11 runs: 2 to 3 s each on 4 vCPUs, summing to 25 s.", "Its runs, timed or not, include those on the perfect crystal, and the semilocal search for the defect's structures."]}}